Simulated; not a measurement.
{"formula": "Ta3W2Fe", "space_group": "P4/mmm", "property": "relaxed structure and formation energy", "method": {"name": "r²SCAN", "program": "dft", "known_error": "On magnetic metals in our tests, it missed measured formation enthalpies by 0.08 eV per atom and volumes by 2% on average. Its competing phases and elements may have used any of our builds. Put on one zero, their energies agreed within 0.13 meV per atom in nine of ten, but about one magnetic run in fifty ended in another state."}, "notes": ["A learned potential took the relaxation's first steps, and DFT finished it. No distortion of lower symmetry was looked for, except any that an order of spins or orbitals brings, so the crystal may be unstable against one.", "The values with spin–orbit coupling rest on a further run, with no atom moved and the spins started along c. All the others leave it out.", "The hull is built from a list of measured and predicted phases of these elements, in the same method. Most of those were relaxed by a learned potential and then loosely by DFT, which in a few left the potential's cell as it was.", "In our tests the cohesive energies of 22 transition metals missed by 0.4 eV per atom on average, and a compound carries its elements' errors in proportion.", "The states at the Fermi level are averaged over about 0.1 eV.", "A label such as Ta1 counts that element's sites, in the structure's order.", "The formation energy is relative to bcc Ta, bcc W and ferromagnetic bcc Fe.", "Our list of phases has no other structure of this formula, so none was compared.", "r²SCAN puts the magnetic metals Cr, Fe and Co too low in energy beside many of their compounds, so one that has been made can seem unstable, most of all where that element is among its competing phases. In our tests, the formation energies of CoSb, Co₂P, Zr₂Co, HfCo₂, FeGe, FeSi and Cr₃Si lay about 0.1 to 0.2 eV per atom above measured ones, but those of Pt's alloys with Cr or Fe (CrPt₃, FePt, FePt₃ and Fe₃Pt) lay about as far below.", "r²SCAN can give a metal moments that are too large, or that the real one lacks, and can choose the wrong order."], "values": {"formation_energy_eV_per_atom": -0.064, "energy_above_hull_meV_per_atom": 39, "cohesive_energy_eV_per_atom": 7.48, "band_gap_eV": 0.0, "states_at_fermi_level_per_eV_per_atom": 0.51, "unenhanced_sommerfeld_coefficient_mJ_per_K2_per_mol_of_atoms": 1.21, "density_g_per_cm3": 16.63, "volume_Å3_per_atom": 16.08, "magnetic_order": "antiferromagnetic", "kind_of_order_is_decided_in_this_method": true, "net_moment_μB_per_formula_unit": 0.0, "formation_energy_with_spin_orbit_eV_per_atom": -0.066, "band_gap_with_spin_orbit_eV": 0.0, "states_at_fermi_level_with_spin_orbit_per_eV_per_atom": 0.51, "dimensions_of_bonding": 3, "is_polar": false, "nearest_neighbours_Å": {"Ta–Fe": 2.71, "Ta–W": 2.77}, "neighbours": {"Ta1": "8 W at 2.78 Å and 6 Ta (4 at 3.19 and 2 at 3.24 Å)", "Ta2": "4 Fe at 2.71 Å, 4 W at 2.77 Å and 6 Ta (1 at 3.00, 4 at 3.19 and 1 at 3.24 Å)", "W": "8 Ta (4 at 2.77 and 4 at 2.78 Å), 1 Fe at 3.11 Å and 5 W (4 at 3.19 and 1 at 3.26 Å)", "Fe": "8 Ta at 2.71 Å, 2 W at 3.11 Å and 4 Fe at 3.19 Å"}, "lowest_mixture_of_other_formulas": [{"formula": "TaW", "space_group": "Imma", "share_of_atoms": 0.389, "formation_energy_eV_per_atom": -0.107, "structure_is_from": "OQMD"}, {"formula": "Ta7Fe6", "space_group": "R-3m", "share_of_atoms": 0.361, "formation_energy_eV_per_atom": -0.089, "structure_is_from": "the Materials Project"}, {"formula": "Ta4W5", "space_group": "P-3m1", "share_of_atoms": 0.25, "formation_energy_eV_per_atom": -0.113, "structure_is_by_analogy": true}], "energy_above_that_mixture_meV_per_atom": 39}, "structure": {"cell": {"a": 3.191, "c": 9.474}, "sites": [["Ta", "1a", 0, 0, 0], ["Ta", "2g", 0, 0, 0.3417], ["W", "2h", 0.5, 0.5, 0.1722], ["Fe", "1d", 0.5, 0.5, 0.5]], "relaxed_in": "r²SCAN", "before_relaxation": {"source": "a calculated one from the Alexandria database", "space_group": "P4/mmm", "cell": {"a": 3.2, "c": 9.539}, "sites": [["Ta", "1a", 0, 0, 0], ["Ta", "2g", 0, 0, 0.3422], ["W", "2h", 0.5, 0.5, 0.1728], ["Fe", "1d", 0.5, 0.5, 0.5]]}}, "run_times": {"relaxation_and_ground_state": ["The learned potential PET-OMat, first guess at the structure, which DFT may not use (6 atoms): 7 s on 4 vCPUs (AMD EPYC).", "r²SCAN single point, 12 runs: from 7 s (6 atoms, 432 k-points, light settings) to 33 s (12 atoms, 216 k-points, spin-polarised, light settings) on 4 vCPUs (AMD EPYC), summing to 3.1 min.", "r²SCAN single point, 5 runs (spin-polarised): from 11 s (12 atoms, 288 k-points, light settings) to 25 s (24 atoms, 108 k-points, light settings) on 16 vCPUs (AMD EPYC), summing to 81 s.", "r²SCAN relaxation (6 atoms, 384 k-points, spin-polarised, 5 steps): 10 s on 16 vCPUs (AMD EPYC).", "r²SCAN single point, 2 runs (6 atoms, spin-polarised, light settings): 21 s (392 k-points) and 25 s (400 k-points) on 4 vCPUs (AMD EPYC).", "r²SCAN single point with band energies (12 atoms, 484 k-points, bands at 151 k-points, spin-polarised): 25 s on 16 vCPUs (AMD EPYC).", "r²SCAN single point with density of states (12 atoms, 98 k-points, 784-point k-mesh for the density of states, spin-polarised): 18 s on 16 vCPUs (AMD EPYC).", "r²SCAN+SOC single point with density of states (12 atoms, 98 k-points, 784-point k-mesh for the density of states): 32 s on 16 vCPUs (AMD EPYC).", "Together these used 60 vCPU-minutes."]}}